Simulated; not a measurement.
{"formula": "ZrVFe4", "space_group": "F-43m", "property": "plasma frequency and Fermi velocity", "method": {"name": "r²SCAN", "program": "The DFT code and BoltzTraP2 26.3.1", "known_error": "In our tests on 28 metals, its plasma frequencies missed the measured ones by 13% in the median and were mostly too high, most of all in the magnets Fe and FeSn, at 1.7 and 2.6 times the measured."}, "notes": ["BoltzTraP2 interpolated the bands from 220 irreducible k-points. The sums over the Fermi surface are at 300 K, without spin–orbit coupling. The plasma frequency is Drude's, unscreened. All electrons are taken to have one mean free path λ, which isn't calculated. Correlations that make electrons heavier are left out.", "These are the figures of the magnetic order that is given, and can change much with that order.", "The remaining notes are on the crystal's structure and ground state.", "r²SCAN puts the magnetic metals Cr, Fe and Co too low in energy beside many of their compounds, so one that has been made can seem unstable, most of all where that element is among its competing phases.", "r²SCAN can give a metal moments that are too large, or that the real one lacks, and can choose the wrong order."], "structure": {"cell": {"a": 6.927}, "sites": [["Zr", "4a", 0, 0, 0], ["V", "4c", 0.25, 0.25, 0.25], ["Fe", "16e", 0.6243, 0.6243, 0.6243]], "relaxed_in": "r²SCAN", "starting_structure": "a calculated one from the Alexandria database"}, "values": {"plasma_frequency_eV": 3.51, "rms_fermi_velocity_1e5_m_per_s": 2.48, "resistivity_times_mean_free_path_1e-16_ohm_m2": 11.7, "spin_polarisation_of_current_percent": 48}, "ground_state": {"method": "r²SCAN", "program": "dft", "energy_above_hull_meV_per_atom": 86, "magnetic_order": "ferrimagnetic"}, "notes_on_the_results": {"notes": ["The mean plasma frequency is 3.02 eV for the majority spin and 1.79 eV for the minority spin, which add in squares. In these sums the two spins have 0.39 and 0.68 states per eV and atom, with root-mean-square velocities of 3.54 and 1.58 × 10⁵ m/s. With one relaxation time, the current's spin polarisation is 48%, in favour of the majority spin."]}, "run_times": {"this_property": ["r²SCAN single point with band energies, 2 runs (6 atoms, 10×10×10 k-mesh, spin-polarised): 27 s (bands at 45 k-points) and 36 s (bands at 104 k-points) on 4 vCPUs (Intel Xeon).", "r²SCAN single point with band energies, 3 runs (6 atoms, 10×10×10 k-mesh, spin-polarised): from 11 s (bands at 220 k-points) to 19 s (bands at 320 k-points) on 16 vCPUs (AMD EPYC), summing to 47 s.", "BoltzTraP2, band interpolation and Boltzmann transport, 3 runs (6 atoms, 11 bands): from 6 s (104 irreducible k-points) to 8 s (220 irreducible k-points) on 4 vCPUs (AMD EPYC), summing to 21 s.", "Together these used 18 vCPU-minutes."]}}